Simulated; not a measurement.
{"formula": "Y2Rh5SnSi2", "space_group": "P4/mbm", "property": "Bader charges", "method": {"name": "r²SCAN, with Bader's analysis of the density", "program": "our DFT code", "known_error": "In our tests on over 100 crystals, our DFT code's and VASP's mean charges of an element differed by 0.01 e in the median, and by about 0.3 e at most, in perchlorates, where our DFT code's match a calculation with all the electrons."}, "notes": ["Sites are numbered by element in the order of the structure's list, and are given only where an element's atoms differ by 0.05 e or more.", "A Bader charge is not an oxidation state: in a salt it's usually smaller, and in an alloy it also counts how the atoms share the space.", "Our own script averages the atoms' charges, and gives any maximum of the density on a bond between two like atoms of a non-metal or metalloid to those atoms.", "Electrons between the atoms, as in an electride, count as an atom's unless the density has a maximum there.", "The values leave out spin–orbit coupling."], "structure": {"cell": {"a": 9.745, "c": 3.51}, "sites": [["Y", "4g", 0.1764, 0.6764, 0], ["Rh", "2c", 0, 0.5, 0.5], ["Rh", "8j", 0.0695, 0.218, 0.5], ["Sn", "2a", 0, 0, 0], ["Si", "4g", 0.3792, 0.8792, 0]], "relaxed_in": "r²SCAN", "starting_structure": "a calculated one from the Alexandria database"}, "values": {"mean_charges_e": {"Y": 1.75, "Rh": -0.97, "Sn": 0.34, "Si": 0.52}, "charges_of_unlike_sites_e": {"Rh1": -1.05, "Rh2": -0.96}, "mean_basin_volumes_Å3": {"Y": 13.9, "Rh": 19.5, "Sn": 19.3, "Si": 11.1}}, "ground_state": {"method": "r²SCAN", "program": "our DFT code", "energy_above_hull_meV_per_atom": 32, "magnetic_order": "none"}, "run_times": {"this_property": ["Our DFT code, r²SCAN single point with Bader charges (20 atoms, 252 k-points): 26 s on 16 vCPUs (Intel Xeon)."]}}